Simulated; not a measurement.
{"formula": "Ti6PdSn", "space_group": "Pm-3", "property": "magnetic ground state among collinear orders", "method": {"name": "r²SCAN", "program": "dft", "known_error": "On metals with no moment on V to Ni or in an f shell in our tests, it told rightly whether a magnet has a net moment or is an antiferromagnet in 4 of 7, gave moments to 7 of 18 that have no magnetic order, and made weak magnets' moments several times too large. Its competing phases and elements may have used any of our builds. Put on one zero, their energies agreed within 0.13 meV per atom in nine of ten, but about one magnetic run in fifty ended in another state."}, "notes": ["The moments are spins alone, and a site's is that within a sphere whose radius is about 0.4 of its atom's shortest bond.", "The values with spin–orbit coupling rest on a further run, with no atom moved and the spins started along c. All the others leave it out."], "caution": "Some of these results are doubtful; see the notes after them.", "values": {"magnetic_order": "ferromagnetic", "kind_of_order_is_decided_in_this_method": false, "net_moment_μB_per_formula_unit": 0.5, "magnetisation_T": 0.043, "site_moments_μB": {"Ti": 0.06}, "spin_polarisation_at_fermi_level_percent": -7, "with_spin_orbit": {"net_spin_moment_μB_per_formula_unit": 0.59}, "without_it_on_the_same_k_points": {"net_spin_moment_μB_per_formula_unit": 0.59}, "list_of_orders": [{"order": "spins opposed in all of the Ti–Ti pairs at 2.66 Å (0.2 μB on Ti)", "energy_meV_per_magnetic_atom": 0.0}, {"order": "parallel spins", "energy_meV_per_magnetic_atom": 0}, {"order": "no moments", "energy_meV_per_magnetic_atom": 1.0}]}, "structure": {"cell": {"a": 5.132}, "sites": [["Ti", "6f", 0.2412, 0, 0.5], ["Pd", "1a", 0, 0, 0], ["Sn", "1b", 0.5, 0.5, 0.5]], "relaxed_in": "r²SCAN", "starting_structure": "a calculated one from the Open Quantum Materials Database"}, "ground_state": {"method": "r²SCAN", "program": "dft", "energy_above_hull_meV_per_atom": 21}, "notes_on_the_results": {"notes": ["By their coarse meshes of k-points, the list's energies can be several meV off.", "The polarisation is averaged over about 0.1 eV, and is negative since it favours the minority spin.", "The magnetic order is undecided, since the lowest states are too close to rank with confidence. One of them has opposed spins and no net moment, and the values are for another. DFT often gives a metal weak moments that the real one lacks, so this one's may not be real.", "No state is clearly lower than this one, of those found from eight collinear starts. The list's distances and energies, per Ti, are from rougher runs with fewer k-points, on the structure relaxed from parallel spins. With the two compared states relaxed and with the full k-points, the best other state lies 0.3 meV per Ti lower. That is so slight that parallel spins are shown by convention."]}}